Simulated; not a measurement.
{"reaction": "InMeF2 → InF2 + Me", "what": "Loss of Me from difluoro(methyl)indium as a radical, in the gas", "ligands": {"Me": "methyl"}, "about": "Each species is calculated as one uncharged molecule in vacuum, in its lowest form found, whatever its form in a real solid, liquid or vapour. Molecules are chosen to fill series, and some have never been made.", "series": ["Loss of Me from MMeF2 as a radical, in the gas", "Loss of X from InF2X as a radical, in the gas", "Loss of Me from InMeZ2 as a radical, in the gas", "Loss of Me from InMeₙF₃₋ₙ as a radical, in the gas"], "method": {"program": "The DFT code, in Gaussian basis sets, with all electrons and scalar relativity (X2C).", "structures": "Shapes, conformers and spins were searched with the learned potential OrbMol-v2. The lowest few of each spin were then relaxed in PBE0-D3(BJ), which also gave the harmonic vibrations. That used x2c-TZVPPall on C and H, and the energies' basis on other atoms.", "energies": "Single points on those structures, each with a search for lower electronic states, in x2c-TZVPPall (quadruple zeta from K on) with added diffuse functions, and with no counterpoise correction. Open shells are unrestricted, and so is a singlet where that lowers it. Each species has the spin that is lowest in ωB97M-V, which is the main method. ωB97M(2) is a double hybrid.", "CCSD(T)": "On restricted Hartree–Fock orbitals, in x2c-TZVPPall, plus MP2's change on going to x2c-QZVPPall with added diffuse functions. Hf to Hg instead have cc-pwCVTZ-PP and cc-pwCVQZ-PP, with core potentials. The valence is correlated, with any shells just under it, and the rest is frozen. It isn't extrapolated to a complete basis.", "thermal_terms": "An ideal gas at 1 bar, of rigid rotors with PBE0-D3(BJ)'s unscaled harmonic vibrations. The entropy of modes under about 100 cm⁻¹ is damped by Grimme's formula. Only one conformer counts, so entropies and free energies of floppy molecules are rough. All the methods share these terms, and the spin–orbit shift.", "charges_and_bond_orders": "Intrinsic charges and spin populations come from the DFT code's own form of intrinsic atomic orbitals, and bond orders are Wiberg–Mayer indices in similar orbitals.", "spin_orbit_coupling": "Its shift is that of self-consistent two-component PBE0, in a triple-zeta basis with spin–orbit core potentials on heavy atoms. A light degenerate radical has its first-order lowering instead, and a free F, Cl or Br atom has its hydride's shift plus that lowering (an atom's from the DFT code's built-in PBE atom)."}, "check_against_measurements": "This reaction counts as unchecked, as the check had too few cases like it. On 36 measured main-group bond enthalpies (nearly all to H, halogens or alkyls, and none of them to Ga or In), ωB97M-V is off by a mean of 10 kJ/mol (3.1%), and passes the marks that were set beforehand.", "check_of_the_search": "Of 139 random reactions that were searched again, with 2.5 times the effort and other random starts, 0 of 263 species and 2 of 32 saddles came out over 4 kJ/mol lower. The largest fall in a barrier was 41 kJ/mol (13%). The reaction enthalpies moved by a mean of 0.1 kJ/mol (0.04%). That leaves out 1 whose repeat hadn't ended.", "products_less_reactants": {"enthalpy_at_298_K_kJ_per_mol": {"ωB97M-V": 270.8, "PBE0-D3(BJ)": 258.5, "r²SCAN-D4": 240.8, "ωB97M(2)": 270.3, "CCSD(T)": 269.3}, "agreement": "The 5 values agree on its sign. They span 30 kJ/mol, or 11% of ωB97M-V's.", "its_parts_kJ_per_mol": {"ωB97M-V electronic energy": 284.1, "spin–orbit shift": 0.2, "PBE0-D3(BJ) zero-point energy": -17.0, "heating to 298 K": 3.5}, "PBE0-D3(BJ)_entropy_at_298_K_J_per_mol_K": 144, "ωB97M-V_Gibbs_energy_at_1_bar_kJ_per_mol": {"298 K": 228, "500 K": 197, "700 K": 166}, "D3(BJ)_dispersion's_part_of_PBE0's_value_kJ_per_mol": 4.1}, "the_broken_bond_in_PBE0-D3(BJ)": {"ligand": "Me", "distances_Å": {"In–C": 2.118}, "bond_order": 0.91, "relaxed_force_constant_N_per_m": 208, "ligand's_intrinsic_charge_e": -0.23, "ligand's_Bader_charge_e": -0.24, "electronic_energy_to_part_the_unrelaxed_fragments_kJ_per_mol": 302, "their_relaxation_afterwards_kJ_per_mol": {"the rest": -3, "the ligand": -27}}, "ceilings_on_the_rate": {"method": "A rough ceiling, as no path was searched: the equilibrium constant, times the rate at which the two products would rejoin if every collision of hard spheres 5 Å across did so, and at most kT/h. A barrier to rejoining, a change of spin or the need to line up makes the real rate lower, perhaps by powers of ten. It's the forward rate alone, in the high-pressure limit, so a small molecule at a reactor's pressure can be far slower, and a surface far faster. The rates aren't checked against measurements, and an error of 10 kJ/mol changes one 8-fold at 300 °C. The methods share their entropies, whose error can be tenfold too, and isn't in the spread.", "200 °C": {"log10_of_the_rate_per_s": {"ωB97M-V": -12.2, "PBE0-D3(BJ)": -10.8, "r²SCAN-D4": -8.9, "ωB97M(2)": -12.1, "CCSD(T)": -12.0}, "spread_across_methods_in_powers_of_ten": 3.3, "in_ωB97M-V": {"set_by": "the products' parting", "ΔH_kJ_per_mol": 271, "log10_of_the_prefactor_of_exp(−ΔH/RT)_per_s": 17.7}}, "300 °C": {"log10_of_the_rate_per_s": {"ωB97M-V": -6.9, "PBE0-D3(BJ)": -5.8, "r²SCAN-D4": -4.2, "ωB97M(2)": -6.9, "CCSD(T)": -6.8}, "spread_across_methods_in_powers_of_ten": 2.7, "in_ωB97M-V": {"set_by": "the products' parting", "ΔH_kJ_per_mol": 270, "log10_of_the_prefactor_of_exp(−ΔH/RT)_per_s": 17.7}}, "400 °C": {"log10_of_the_rate_per_s": {"ωB97M-V": -3.3, "PBE0-D3(BJ)": -2.3, "r²SCAN-D4": -1.0, "ωB97M(2)": -3.2, "CCSD(T)": -3.2}, "spread_across_methods_in_powers_of_ten": 2.3, "in_ωB97M-V": {"set_by": "the products' parting", "ΔH_kJ_per_mol": 269, "log10_of_the_prefactor_of_exp(−ΔH/RT)_per_s": 17.6}}}, "species": [{"species": "InMeF2", "name": "difluoro(methyl)indium", "formula": "CH3F2In", "spin": "singlet", "starts_relaxed": {"by the learned potential": 24, "by DFT, until clearly higher": 3}, "in_PBE0-D3(BJ)": {"bonds_to_the_centre": [{"ligand": "Me", "count": 1, "distances_Å": {"In–C": 2.118}, "bond_order": 0.91, "relaxed_force_constant_N_per_m": 208, "ligand's_intrinsic_charge_e": -0.23}, {"ligand": "F", "count": 2, "distances_Å": {"In–F": 1.944}, "bond_order": 0.63, "relaxed_force_constant_N_per_m": 327, "ligand's_intrinsic_charge_e": -0.61}], "angles_degrees": {"C–In–F": [127], "F–In–F": [106]}, "centre's_charge_e": {"intrinsic": 1.45, "Bader": 1.71}, "dipole_moment_D": 4.66, "highest_filled_level_eV": -9.25, "orbital_gap_eV": 7.45, "zero_point_energy_kJ_per_mol": 102.7, "entropy_at_298_K_J_per_mol_K": 341, "strongest_harmonic_infrared_bands_[cm⁻¹,km/mol]": [[150, 27], [587, 109], [604, 82], [748, 33], [768, 35]], "atoms_Å": "In 0.000 0.000 0.000; C -1.110 -0.976 -1.516; H -1.748 -0.243 -2.006; H -0.420 -1.398 -2.244; H -1.718 -1.759 -1.070; F 1.516 1.191 -0.247; F -0.294 -0.115 1.918"}}, {"species": "InF2", "name": "indium difluoride", "formula": "F2In", "spin": "doublet", "⟨S²⟩_in_ωB97M-V": 0.754, "starts_relaxed": {"by the learned potential": 8, "by DFT, until clearly higher": 3}, "in_PBE0-D3(BJ)": {"bonds_to_the_centre": [{"ligand": "F", "count": 2, "distances_Å": {"In–F": 1.957}, "bond_order": 0.69, "relaxed_force_constant_N_per_m": 303, "ligand's_intrinsic_charge_e": -0.58}], "angles_degrees": {"F–In–F": [117]}, "centre's_charge_e": {"intrinsic": 1.17, "Bader": 1.41}, "centre's_intrinsic_spin_population": 0.76, "dipole_moment_D": 3.26, "highest_filled_level_eV": -7.68, "orbital_gap_eV": 3.01, "zero_point_energy_kJ_per_mol": 7.5, "entropy_at_298_K_J_per_mol_K": 291, "strongest_harmonic_infrared_bands_[cm⁻¹,km/mol]": [[125, 21], [554, 42], [571, 115]], "atoms_Å": "In 0.000 0.000 0.000; F 0.959 0.403 -1.657; F 0.882 -1.214 1.255"}}, {"species": "Me", "name": "methyl radical", "formula": "CH3", "smiles": "[CH3]", "spin": "doublet", "⟨S²⟩_in_ωB97M-V": 0.753}], "run_times": ["search over shapes, conformers and spins, with the learned potential OrbMol-v2, 3 runs (3 to 7 atoms): 11 to 22 s each on 4 vCPUs (AMD EPYC).", "PBE0-D3(BJ) relaxations and vibrations, in the DFT code, 3 runs (3 to 7 atoms): 14 to 193 s each on 4 vCPUs (AMD EPYC, Intel Xeon).", "single points in four functionals, with PBE0's charges and bond orders, in the DFT code, 3 runs (3 to 7 atoms): 15 to 54 s each on 4 vCPUs (AMD EPYC).", "PBE0 single points without and with spin–orbit coupling, in the DFT code, 3 runs (3 to 7 atoms): 3 to 17 s each on 4 vCPUs (AMD EPYC).", "CCSD(T) in a triple-zeta basis, and MP2 in a quadruple-zeta one, in the DFT code (7 atoms): 30 s on 8 vCPUs (AMD EPYC).", "CCSD(T) in a triple-zeta basis, and MP2 in a quadruple-zeta one, in the DFT code, 2 runs (3 to 4 atoms): 4 to 14 s each on 4 vCPUs (AMD EPYC).", "PBE0-D3(BJ) single points of the two unrelaxed fragments, in the DFT code (3 atoms): 7 s on 4 vCPUs (AMD EPYC)."]}